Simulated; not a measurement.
{"formula": "KNiP3O9", "space_group": "R3", "property": "magnetic ordering temperature, exchange couplings and magnons", "method": {"name": "r²SCAN+U (U = 2.4 eV on Ni) fit to collinear orders' energies, with a classical Monte Carlo", "program": "The DFT code and UppASD 6.0.2", "known_error": "On oxides and fluorides with a U it was mostly too low, and came within a quarter of the measured ordering temperature for 7 of 9 in our first test but only 1 of 11 in a second, where it gave 0.1 to 2 times the measured one, and it was far too high for a ferromagnetic iodide."}, "notes": ["These values belong to the calculated collinear order, which may well not be the real one, and another order would have others.", "The couplings are from the energies of collinear orders, with the relaxed crystal held. 6 runs were made, in cells of up to 28 atoms. The k-meshes have 24 to 32 points.", "They are fitted to E = −Σ J e·e over pairs of unit vectors, so a positive J favours parallel spins. There are 3 couplings, out to 7.5 Å, which take in those of longer bonds. They have as many terms as there are energies, so nothing tests the fit.", "The Curie–Weiss temperature is much rougher than an ordering temperature, and can have the wrong sign where couplings compete.", "A coupling's neighbours are the number of such pairs that an atom of its first site has, on average.", "With the same couplings, quantum spins S would have mean-field and Curie–Weiss temperatures (S + 1)/S times as large as these classical ones.", "With a U the couplings and magnons may still be too strong. Classical spins order too low, which can hide that in the temperature.", "The remaining notes are on the crystal's structure and ground state.", "In our tests on oxides of divalent Mn or Ni, the gap in r²SCAN with a U was mostly too narrow, by up to 1.8 eV.", "r²SCAN+U can choose the wrong magnetic order, or give one to a crystal that really has none."], "caution": "Some of these results are doubtful; see the notes after them.", "values": {"curie_temperature_K": 0.63, "mean_field_temperature_K": 1.1, "curie_weiss_temperature_K": 1.1, "model_keeps_the_order": true, "magnon_bandwidth_meV": 0.77, "mean_spins_with_what_they_induce_μB": {"Ni": 2.0}, "chief_couplings": [{"pair": "Ni–Ni", "distance_Å": 6.28, "neighbours": 6, "J_meV": 0.06}, {"pair": "Ni–Ni", "distance_Å": 6.97, "neighbours": 2, "J_meV": 0.0}, {"pair": "Ni–Ni", "distance_Å": 7.46, "neighbours": 6, "J_meV": -0.02}]}, "structure": {"cell": {"a": 10.107, "c": 6.968}, "sites": [["K", "3a", 0, 0, 0], ["Ni", "3a", 0, 0, 0.4922], ["P", "9b", 0.1051, 0.7615, 0.3592], ["O", "9b", 0.0538, 0.7016, 0.5742], ["O", "9b", 0.0778, 0.89, 0.316], ["O", "9b", 0.1881, 0.0732, 0.6671]], "relaxed_in": "r²SCAN+U (U = 2.4 eV on Ni)", "starting_structure": "a measured one from the Crystallography Open Database"}, "ground_state": {"method": "r²SCAN+U", "program": "dft", "energy_above_hull_meV_per_atom": 0, "magnetic_order": "ferromagnetic", "kind_of_order_is_decided_in_this_method": false}, "notes_on_the_results": {"notes": ["All of one atom's couplings add up to: Ni +0.28 meV.", "This order isn't quite stable in the model, but cooling it in UppASD finds nothing that is lower by a thousandth of its energy.", "In one direction its order has next to no stiffness, since its layers or chains are hardly coupled or since couplings cancel, and a lone layer or chain of such spins never quite orders. So the Monte Carlo's figure is only an estimate: the temperature at which the order spreads across the finite sample that was simulated, or across one of its layers. Whether and where the real crystal orders would depend on its anisotropy and on quantum fluctuations, which are left out.", "The magnons are from linear spin-wave theory without anisotropy, and some spins twist almost freely, at least in one direction, so no stiffness is given for the long waves.", "The remaining notes are on the crystal's structure and ground state.", "The magnetic order is undecided, since the lowest states are too close to rank with confidence."]}, "run_times": {"this_property": ["r²SCAN+U single point, 4 runs (28 atoms, spin-polarised): from 15 s to 20 s (both of those: 24 k-points) on 16 vCPUs (AMD EPYC), summing to 72 s.", "r²SCAN+U single point, 2 runs (28 atoms, 3×3×3 k-mesh, spin-polarised): 23 to 30 s each on 4 vCPUs (AMD EPYC).", "UppASD, classical Heisenberg Monte Carlo temperature scan with the model's ground state and spin waves (1 spin and 7 couplings per cell, supercells of some thousands of spins): 31 s on 16 vCPUs (Intel Xeon).", "Together these used 31 vCPU-minutes."]}}